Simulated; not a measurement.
{"formula": "Au3GaBi2", "space_group": "Imm2", "property": "electric field gradients and quadrupole couplings", "method": {"name": "r²SCAN", "program": "dft", "known_error": "These runs use's own PAW data, which differ from the ground state's."}, "notes": ["Spin–orbit coupling is left out, which can move the gradients at and beside Au and Bi. In our tests it moved some heavy elements' by next to nothing, and Bi's in Bi₂Se₃ by over half."], "caution": "Some of these results are doubtful; see the notes after them.", "structure": {"cell": {"a": 4.06, "b": 15.522, "c": 4.255}, "sites": [["Au", "2a", 0, 0, 0], ["Au", "4d", 0, 0.3756, 0.2845], ["Ga", "2b", 0, 0.5, 0.8787], ["Bi", "4d", 0, 0.1784, 0.3054]], "relaxed_in": "r²SCAN", "starting_structure": "a calculated one from the Alexandria database"}, "values": {"sites": {"Au1": {"Vzz_1e21_V_per_m2": 10.2, "asymmetry": 0.16, "isotope": "197Au", "quadrupole_coupling_size_MHz": 135, "highest_NQR_line_MHz": 67.7}, "Au2": {"Vzz_1e21_V_per_m2": -2.72, "asymmetry": 0.46, "isotope": "197Au", "quadrupole_coupling_size_MHz": 36.0, "highest_NQR_line_MHz": 18.6}, "Ga": {"Vzz_1e21_V_per_m2": -2.52, "asymmetry": 0.76, "isotope": "69Ga", "quadrupole_coupling_size_MHz": 10.4, "highest_NQR_line_MHz": 5.69}, "Bi": {"Vzz_1e21_V_per_m2": 13.9, "asymmetry": 0.08, "Vzz_axis": "towards a neighbouring Au", "isotope": "209Bi", "quadrupole_coupling_size_MHz": 142, "highest_NQR_line_MHz": 23.6}}}, "ground_state": {"method": "r²SCAN", "program": "dft", "energy_above_hull_meV_per_atom": 68, "magnetic_order": "none"}, "notes_on_the_results": {"notes": ["The gradients are for atoms at rest. Vzz is the tensor's principal value of largest size. A coupling is the size of eQVzz/h, for the isotope's tabulated quadrupole moment Q (Stone, IAEA, INDC(NDS)-0833, 2021, and for Bi arXiv:2503.19488). A site's number counts its element's sites in the structure's order.", "Among the atoms of Bi, Vzz lies along 2 different directions.", "By Löwdin's projections in the DFT code, Bi's p orbital along the axis of Vzz holds 1.00 electrons, and the two across it 1.06 each on average. These counts move charge from anions to cations, so they compare only between sites with like neighbours, and to about 0.03 electron. In our tests an imbalance of under 0.2 electron followed the gradient poorly.", "The gradient at Au1 and Au2 is less sure than the known error says. Those of linear gold(I) were 11 to 38% too small, and those of square-planar gold(III) up to 1.9 mm/s off, most of all where the measured one is near zero.", "At Au1, Au2 and Ga, a coarser mesh of k-points may change the gradient by up to a quarter, or by 0.04 × 10²¹ V/m² where it is small."]}, "run_times": {"this_property": ["r²SCAN single point with electric field gradients (6 atoms, 3,087 k-points): 58 s on 4 vCPUs (Intel Xeon).", "r²SCAN single point with electric field gradients on a coarser k-mesh as a check (6 atoms, 1,600 k-points): 49 s on 4 vCPUs (Intel Xeon).", "r²SCAN single point (6 atoms, 720 k-points): 47 s on 4 vCPUs (AMD EPYC).", "Together these used 10 vCPU-minutes."]}}